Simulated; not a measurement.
{"material": "amorphous Hf₀.₆Al₀.₄O₁.₃₁N₀.₃₃ on 4H-SiC", "family": "amorphous insulators on GaN and silicon carbide", "design": {"channel": "4H-SiC", "host": "Hf", "guest": "Al", "share": 0.4, "nitrogen": 0.2}, "what": "one periodic stack of amorphous Hf₀.₆Al₀.₄O₁.₃₁N₀.₃₃ and 4H-SiC(0001), with two interfaces", "formula": "Al16Hf24C120H24N16O60Si120", "method": "Quenched from the melt with the learned potential PET-MAD, and partly relaxed in r²SCAN with the channel's inner planes held. The barriers use this stack's line-up, HSE06 edges for the channel, and dielectric-dependent PBE0 edges for the vibrating glass. The channel is two mirrored halves, whose backs are capped with hydrogen and face each other across a gap.", "check_against_measurements": {"summary": "Barriers for holes were compared with 18 photoemission values from three groups, mostly of simple oxides on GaN. A change of insulator within one group's values was 0.63 eV off, against 1.03 eV for predicting no change, but among the metal oxides alone it was hardly better than predicting no change. Barriers for electrons failed the same check (1.6 eV off, no better than no change), and oxynitrides, the interface's own dipole and the other properties are unchecked.", "properties": {"barrier for holes": {"bar": "missed, with an error in a change of 0.63 eV, where 0.5 was allowed and predicting no change gives 1.03", "least_change_taken_as_resolved": "0.65 eV"}}, "failed": {"barrier for electrons": "an error in a change of 1.63 eV, against a bar of 0.50 and 1.60 for predicting no change"}}, "known_limit": "Against 12 measured cases on GaN and SiC, ten of this method's conduction edges were within about 0.8 eV, as often high as low. MgO's was about 3 eV too low, and that of an oxide of Al and Ti 1.5 eV too high. So a change in the barrier for electrons between insulators was no better than predicting none.", "caveats": ["By our own rule, a cell is partly crystallised if its cations' strongest Bragg peak is over half a perfect crystal's. Glassy ones have 0.15 to 0.4 of it, and some lie between.", "The hybrid's gaps of these glasses can miss those of real films by about 2 eV either way. Silica's is 9.9 eV against a measured 8.9 (Afanas'ev and Stesmans, 2000), and MgO's barriers on GaN are 2.3 eV for holes and 0.1 for electrons, against a measured 1.2 and 2.8 (Supardan and colleagues, 2019)."], "against_photoemission": "This very pair wasn't compared. In the check's Al₂Hf₂O₇ on 4H-SiC, the insulator's conduction edge over the channel's valence edge is 0.24 eV below one group's measured value, and the barrier for holes is 1.01 eV above one group's measured value. Nitrogen moves the valence edge, and this design may miss by another amount.", "quench_ps": 13.8, "partly_crystallised": false, "strongest_bragg_peak_of_the_cations": 0.25, "barriers_ev": {"electrons": 0.62, "holes": 1.307}, "r2scan_gap_at_one_k_point_ev": 2.763, "largest_force_left_ev_angstrom": 0.125, "structure_from_learned_potential": {"lattice_angstrom": [[9.228, 5.328, 0.0], [-9.228, 5.328, 0.0], [0.0, 0.0, 43.68]], "sites_fractional": [["Si", 0.0048, 0.5126, 0.6287], ["Si", 0.1714, 0.839, 0.6281], ["Si", 0.0026, 0.0084, 0.6293], ["Si", 0.169, 0.3399, 0.626], ["Si", 0.3353, 0.6703, 0.6276], ["Si", 0.3376, 0.1708, 0.6276], ["Si", 0.501, 0.5039, 0.6261], ["Si", 0.6655, 0.8438, 0.6266], ["Si", 0.5027, 0.008, 0.6263], ["Si", 0.6681, 0.3411, 0.6274], ["Si", 0.8378, 0.6767, 0.6309], ["Si", 0.8308, 0.1699, 0.6263], ["C", 0.1704, 0.6724, 0.6131], ["C", 0.3352, 0.0049, 0.6129], ["C", 0.1697, 0.1716, 0.614], ["C", 0.3351, 0.5055, 0.6122], ["C", 0.4982, 0.838, 0.6128], ["C", 0.5014, 0.3369, 0.6125], ["C", 0.6697, 0.6748, 0.6145], ["C", 0.836, 0.0057, 0.613], ["C", 0.6675, 0.1736, 0.6122], ["C", 0.8361, 0.5087, 0.6143], ["C", 0.0036, 0.8409, 0.6147], ["C", 0.9998, 0.3396, 0.6137], ["Si", 0.1671, 0.6675, 0.5699], ["Si", 0.3334, 0.0007, 0.5697], ["Si", 0.1671, 0.167, 0.57], ["Si", 0.3335, 0.501, 0.5693], ["Si", 0.4992, 0.8336, 0.5695], ["Si", 0.5001, 0.3334, 0.5695], ["Si", 0.6678, 0.6683, 0.5704], ["Si", 0.8342, 0.0008, 0.5697], ["Si", 0.6667, 0.1681, 0.5694], ["Si", 0.834, 0.502, 0.5705], ["Si", 0.0003, 0.8345, 0.5707], ["Si", 0.9996, 0.3346, 0.5699], ["C", 0.1667, 0.5, 0.5555], ["C", 0.3333, 0.8333, 0.5555], ["C", 0.1667, 1.0, 0.5555], ["C", 0.3333, 0.3333, 0.5555], ["C", 0.5, 0.6667, 0.5555], ["C", 0.5, 0.1667, 0.5555], ["C", 0.6667, 0.5, 0.5555], ["C", 0.8333, 0.8333, 0.5555], ["C", 0.6667, 1.0, 0.5555], ["C", 0.8333, 0.3333, 0.5555], ["C", 0.0, 0.6667, 0.5555], ["C", 0.0, 0.1667, 0.5555], ["Si", 0.1667, 0.5, 0.5121], ["Si", 0.3333, 0.8333, 0.5121], ["Si", 0.1667, 1.0, 0.5121], ["Si", 0.3333, 0.3333, 0.5121], ["Si", 0.5, 0.6667, 0.5121], ["Si", 0.5, 0.1667, 0.5121], ["Si", 0.6667, 0.5, 0.5121], ["Si", 0.8333, 0.8333, 0.5121], ["Si", 0.6667, 1.0, 0.5121], ["Si", 0.8333, 0.3333, 0.5121], ["Si", 0.0, 0.6667, 0.5121], ["Si", 0.0, 0.1667, 0.5121], ["C", 0.1667, 0.6667, 0.4977], ["C", 0.3333, 0.0, 0.4977], ["C", 0.1667, 0.1667, 0.4977], ["C", 0.3333, 0.5, 0.4977], ["C", 0.5, 0.8333, 0.4977], ["C", 0.5, 0.3333, 0.4977], ["C", 0.6667, 0.6667, 0.4977], ["C", 0.8333, 0.0, 0.4977], ["C", 0.6667, 0.1667, 0.4977], ["C", 0.8333, 0.5, 0.4977], ["C", 0.0, 0.8333, 0.4977], ["C", 0.0, 0.3333, 0.4977], ["Si", 0.1667, 0.6667, 0.4544], ["Si", 0.3333, 0.0, 0.4544], ["Si", 0.1667, 0.1667, 0.4544], ["Si", 0.3333, 0.5, 0.4544], ["Si", 0.5, 0.8333, 0.4544], ["Si", 0.5, 0.3333, 0.4544], ["Si", 0.6667, 0.6667, 0.4544], ["Si", 0.8333, 0.0, 0.4544], ["Si", 0.6667, 0.1667, 0.4544], ["Si", 0.8333, 0.5, 0.4544], ["Si", 0.0, 0.8333, 0.4544], ["Si", 0.0, 0.3333, 0.4544], ["C", 1.0, 0.5, 0.4402], ["C", 0.1667, 0.8333, 0.4402], ["C", 0.0, 0.0, 0.4402], ["C", 0.1667, 0.3333, 0.4402], ["C", 0.3333, 0.6667, 0.4402], ["C", 0.3333, 0.1667, 0.4402], ["C", 0.5, 0.5, 0.4402], ["C", 0.6667, 0.8333, 0.4402], ["C", 0.5, 1.0, 0.4402], ["C", 0.6667, 0.3333, 0.4402], ["C", 0.8333, 0.6667, 0.4402], ["C", 0.8333, 0.1667, 0.4402], ["Si", 1.0, 0.5, 0.3968], ["Si", 0.1667, 0.8333, 0.3968], ["Si", 0.0, 0.0, 0.3968], ["Si", 0.1667, 0.3333, 0.3968], ["Si", 0.3333, 0.6667, 0.3968], ["Si", 0.3333, 0.1667, 0.3968], ["Si", 0.5, 0.5, 0.3968], ["Si", 0.6667, 0.8333, 0.3968], ["Si", 0.5, 1.0, 0.3968], ["Si", 0.6667, 0.3333, 0.3968], ["Si", 0.8333, 0.6667, 0.3968], ["Si", 0.8333, 0.1667, 0.3968], ["C", 0.1667, 0.6667, 0.3824], ["C", 0.3333, 0.0, 0.3824], ["C", 0.1667, 0.1667, 0.3824], ["C", 0.3333, 0.5, 0.3824], ["C", 0.5, 0.8333, 0.3824], ["C", 0.5, 0.3333, 0.3824], ["C", 0.6667, 0.6667, 0.3824], ["C", 0.8333, 0.0, 0.3824], ["C", 0.6667, 0.1667, 0.3824], ["C", 0.8333, 0.5, 0.3824], ["C", 0.0, 0.8333, 0.3824], ["C", 0.0, 0.3333, 0.3824], ["H", 0.1667, 0.6667, 0.3579], ["H", 0.3333, 0.0, 0.3579], ["H", 0.1667, 0.1667, 0.3579], ["H", 0.3333, 0.5, 0.3579], ["H", 0.5, 0.8333, 0.3579], ["H", 0.5, 0.3333, 0.3579], ["H", 0.6667, 0.6667, 0.3579], ["H", 0.8333, 0.0, 0.3579], ["H", 0.6667, 0.1667, 0.3579], ["H", 0.8333, 0.5, 0.3579], ["H", 0.0, 0.8333, 0.3579], ["H", 0.0, 0.3333, 0.3579], ["Si", 0.0001, 0.5021, 0.0005], ["Si", 0.1713, 0.8332, 0.0001], ["Si", 0.9949, 0.9979, 0.0002], ["Si", 0.1701, 0.3303, 0.9986], ["Si", 0.3339, 0.662, 0.9999], ["Si", 0.3291, 0.1609, 0.9984], ["Si", 0.5094, 0.4987, 0.9965], ["Si", 0.665, 0.8322, 0.9996], ["Si", 0.4996, 0.9989, 0.0018], ["Si", 0.6704, 0.3293, 0.9992], ["Si", 0.8365, 0.6687, 0.9997], ["Si", 0.8337, 0.1627, 0.0004], ["C", 0.1682, 0.6654, 0.0144], ["C", 0.333, 0.999, 0.0146], ["C", 0.1642, 0.1634, 0.0141], ["C", 0.3386, 0.4975, 0.0126], ["C", 0.4978, 0.8301, 0.0144], ["C", 0.5016, 0.3291, 0.0126], ["C", 0.6682, 0.6663, 0.0134], ["C", 0.8315, 0.9975, 0.0151], ["C", 0.6686, 0.1652, 0.0143], ["C", 0.833, 0.4987, 0.0142], ["C", 0.0039, 0.8345, 0.0134], ["C", 0.002, 0.3335, 0.0129], ["Si", 0.167, 0.6666, 0.0578], ["Si", 0.3328, 0.0001, 0.0578], ["Si", 0.1663, 0.1663, 0.0573], ["Si", 0.335, 0.4995, 0.0568], ["Si", 0.4994, 0.8323, 0.0577], ["Si", 0.5003, 0.3328, 0.0567], ["Si", 0.6663, 0.666, 0.057], ["Si", 0.8331, 0.9996, 0.0579], ["Si", 0.667, 0.167, 0.0578], ["Si", 0.8327, 0.4996, 0.0576], ["Si", 0.0009, 0.8339, 0.0574], ["Si", 0.0007, 0.3334, 0.0571], ["C", 0.1667, 0.5, 0.0719], ["C", 0.3333, 0.8333, 0.0719], ["C", 0.1667, 1.0, 0.0719], ["C", 0.3333, 0.3333, 0.0719], ["C", 0.5, 0.6667, 0.0719], ["C", 0.5, 0.1667, 0.0719], ["C", 0.6667, 0.5, 0.0719], ["C", 0.8333, 0.8333, 0.0719], ["C", 0.6667, 1.0, 0.0719], ["C", 0.8333, 0.3333, 0.0719], ["C", 0.0, 0.6667, 0.0719], ["C", 0.0, 0.1667, 0.0719], ["Si", 0.1667, 0.5, 0.1153], ["Si", 0.3333, 0.8333, 0.1153], ["Si", 0.1667, 1.0, 0.1153], ["Si", 0.3333, 0.3333, 0.1153], ["Si", 0.5, 0.6667, 0.1153], ["Si", 0.5, 0.1667, 0.1153], ["Si", 0.6667, 0.5, 0.1153], ["Si", 0.8333, 0.8333, 0.1153], ["Si", 0.6667, 1.0, 0.1153], ["Si", 0.8333, 0.3333, 0.1153], ["Si", 0.0, 0.6667, 0.1153], ["Si", 0.0, 0.1667, 0.1153], ["C", 0.1667, 0.6667, 0.1297], ["C", 0.3333, 0.0, 0.1297], ["C", 0.1667, 0.1667, 0.1297], ["C", 0.3333, 0.5, 0.1297], ["C", 0.5, 0.8333, 0.1297], ["C", 0.5, 0.3333, 0.1297], ["C", 0.6667, 0.6667, 0.1297], ["C", 0.8333, 0.0, 0.1297], ["C", 0.6667, 0.1667, 0.1297], ["C", 0.8333, 0.5, 0.1297], ["C", 0.0, 0.8333, 0.1297], ["C", 0.0, 0.3333, 0.1297], ["Si", 0.1667, 0.6667, 0.1729], ["Si", 0.3333, 0.0, 0.1729], ["Si", 0.1667, 0.1667, 0.1729], ["Si", 0.3333, 0.5, 0.1729], ["Si", 0.5, 0.8333, 0.1729], ["Si", 0.5, 0.3333, 0.1729], ["Si", 0.6667, 0.6667, 0.1729], ["Si", 0.8333, 0.0, 0.1729], ["Si", 0.6667, 0.1667, 0.1729], ["Si", 0.8333, 0.5, 0.1729], ["Si", 0.0, 0.8333, 0.1729], ["Si", 0.0, 0.3333, 0.1729], ["C", 1.0, 0.5, 0.1872], ["C", 0.1667, 0.8333, 0.1872], ["C", 0.0, 0.0, 0.1872], ["C", 0.1667, 0.3333, 0.1872], ["C", 0.3333, 0.6667, 0.1872], ["C", 0.3333, 0.1667, 0.1872], ["C", 0.5, 0.5, 0.1872], ["C", 0.6667, 0.8333, 0.1872], ["C", 0.5, 1.0, 0.1872], ["C", 0.6667, 0.3333, 0.1872], ["C", 0.8333, 0.6667, 0.1872], ["C", 0.8333, 0.1667, 0.1872], ["Si", 1.0, 0.5, 0.2306], ["Si", 0.1667, 0.8333, 0.2306], ["Si", 0.0, 0.0, 0.2306], ["Si", 0.1667, 0.3333, 0.2306], ["Si", 0.3333, 0.6667, 0.2306], ["Si", 0.3333, 0.1667, 0.2306], ["Si", 0.5, 0.5, 0.2306], ["Si", 0.6667, 0.8333, 0.2306], ["Si", 0.5, 1.0, 0.2306], ["Si", 0.6667, 0.3333, 0.2306], ["Si", 0.8333, 0.6667, 0.2306], ["Si", 0.8333, 0.1667, 0.2306], ["C", 0.1667, 0.6667, 0.245], ["C", 0.3333, 0.0, 0.245], ["C", 0.1667, 0.1667, 0.245], ["C", 0.3333, 0.5, 0.245], ["C", 0.5, 0.8333, 0.245], ["C", 0.5, 0.3333, 0.245], ["C", 0.6667, 0.6667, 0.245], ["C", 0.8333, 0.0, 0.245], ["C", 0.6667, 0.1667, 0.245], ["C", 0.8333, 0.5, 0.245], ["C", 0.0, 0.8333, 0.245], ["C", 0.0, 0.3333, 0.245], ["H", 0.1667, 0.6667, 0.2695], ["H", 0.3333, 0.0, 0.2695], ["H", 0.1667, 0.1667, 0.2695], ["H", 0.3333, 0.5, 0.2695], ["H", 0.5, 0.8333, 0.2695], ["H", 0.5, 0.3333, 0.2695], ["H", 0.6667, 0.6667, 0.2695], ["H", 0.8333, 0.0, 0.2695], ["H", 0.6667, 0.1667, 0.2695], ["H", 0.8333, 0.5, 0.2695], ["H", 0.0, 0.8333, 0.2695], ["H", 0.0, 0.3333, 0.2695], ["O", 0.2802, 0.5728, 0.8429], ["Hf", 0.0824, 0.1864, 0.701], ["Hf", 0.5751, 0.0373, 0.8798], ["Hf", 0.2917, 0.3725, 0.8684], ["Hf", 0.764, 0.8086, 0.6953], ["O", 0.5105, 0.0156, 0.6641], ["O", 0.464, 0.7864, 0.8897], ["O", 0.0317, 0.6999, 0.8164], ["O", 0.6753, 0.0342, 0.9185], ["O", 0.2379, 0.0756, 0.7796], ["O", 0.168, 0.3489, 0.6635], ["Hf", 0.2275, 0.689, 0.8135], ["O", 0.2806, 0.2565, 0.9062], ["O", 0.0755, 0.2369, 0.8556], ["Hf", 0.3637, 0.2858, 0.761], ["Al", 0.025, 0.8554, 0.8275], ["Al", 0.9237, 0.2064, 0.8793], ["N", 0.5701, 0.6786, 0.7134], ["O", 0.6102, 0.7219, 0.8366], ["Hf", 0.7798, 0.234, 0.8195], ["O", 0.6917, 0.1847, 0.7153], ["O", 0.6628, 0.8437, 0.9628], ["O", 0.1561, 0.8915, 0.7179], ["O", 0.8109, 0.5279, 0.9085], ["N", 0.2883, 0.3135, 0.7178], ["Al", 0.4252, 0.7128, 0.7033], ["O", 0.8436, 0.4742, 0.722], ["O", 0.3226, 0.6597, 0.9613], ["O", 0.7286, 0.8059, 0.9033], ["O", 0.6774, 0.4305, 0.8453], ["N", 0.3464, 0.2967, 0.8284], ["Hf", 0.0608, 0.904, 0.7575], ["O", 0.492, 0.4882, 0.6627], ["Hf", 0.2459, 0.4928, 0.7627], ["O", 0.8784, 0.8303, 0.8498], ["N", 0.746, 0.6295, 0.7948], ["O", 0.6934, 0.3326, 0.9596], ["O", 0.9164, 0.1725, 0.8023], ["O", 0.1886, 0.8423, 0.6653], ["O", 0.6575, 0.2411, 0.8987], ["Al", 0.7857, 0.9688, 0.9367], ["O", 0.5017, 0.5232, 0.8731], ["Hf", 0.3497, 0.9885, 0.6968], ["Al", 0.902, 0.8877, 0.8876], ["Al", 0.3545, 0.3352, 0.9444], ["N", 0.4673, 0.8954, 0.7177], ["N", 0.4414, 0.4965, 0.7776], ["O", 0.8254, 0.1532, 0.9627], ["Hf", 0.8459, 0.0388, 0.7642], ["O", 0.8622, 0.7682, 0.7303], ["N", 0.8459, 0.6642, 0.961], ["Hf", 0.9797, 0.6828, 0.7035], ["Hf", 0.3683, 0.8419, 0.9367], ["O", 0.331, 0.6536, 0.6659], ["O", 0.5197, 0.2559, 0.7842], ["Al", 0.7649, 0.8052, 0.8121], ["N", 0.8494, 0.6955, 0.6702], ["N", 0.9594, 0.943, 0.7966], ["O", 0.0207, 0.0563, 0.738], ["O", 0.9325, 0.3113, 0.9134], ["Al", 0.2123, 0.912, 0.877], ["Hf", 0.5066, 0.9004, 0.766], ["Al", 0.6522, 0.0209, 0.6925], ["Hf", 0.1129, 0.1629, 0.8149], ["N", 0.1833, 0.3316, 0.9587], ["N", 0.0609, 0.8793, 0.9045], ["O", 0.5631, 0.124, 0.8378], ["O", 0.3644, 0.6992, 0.7781], ["O", 0.1707, 0.2818, 0.7765], ["N", 0.0185, 0.5274, 0.6687], ["O", 0.1078, 0.5092, 0.7895], ["Hf", 0.0005, 0.6907, 0.932], ["O", 0.6793, 0.112, 0.7733], ["O", 0.4381, 0.166, 0.7242], ["O", 0.3495, 0.166, 0.6659], ["N", 0.525, 0.4837, 0.9565], ["O", 0.9677, 0.993, 0.9618], ["O", 0.6688, 0.3438, 0.6653], ["Hf", 0.5581, 0.4997, 0.8252], ["O", 0.8831, 0.358, 0.8559], ["O", 0.2535, 0.5811, 0.7197], ["O", 0.7825, 0.999, 0.716], ["O", 0.0024, 0.0274, 0.667], ["Al", 0.7622, 0.4036, 0.8766], ["N", 0.6738, 0.8481, 0.7759], ["Hf", 0.8419, 0.344, 0.6891], ["O", 0.2358, 0.7783, 0.8575], ["Al", 0.7494, 0.2223, 0.934], ["O", 0.0176, 0.696, 0.7579], ["O", 0.1833, 0.8273, 0.9611], ["O", 0.3716, 0.9753, 0.9004], ["Al", 0.1607, 0.4913, 0.6856], ["O", 0.0066, 0.5177, 0.962], ["Al", 0.5816, 0.7139, 0.8776], ["Hf", 0.4685, 0.3505, 0.6951], ["O", 0.8093, 0.162, 0.664], ["O", 0.9429, 0.063, 0.9048], ["Al", 0.2741, 0.6561, 0.8784], ["O", 0.1764, 0.6729, 0.9129], ["N", 0.3043, 0.15, 0.9595], ["O", 0.3672, 0.9186, 0.7972], ["O", 0.7644, 0.0818, 0.858], ["Al", 0.8977, 0.5903, 0.7885], ["Hf", 0.671, 0.2967, 0.7507], ["Hf", 0.1324, 0.0731, 0.9313], ["O", 0.2421, 0.4913, 0.8981], ["Al", 0.697, 0.5001, 0.9437], ["O", 0.0168, 0.3291, 0.7095], ["Hf", 0.6273, 0.634, 0.756], ["Hf", 0.1229, 0.4548, 0.9353], ["N", 0.1911, 0.0035, 0.8427], ["Hf", 0.3822, 0.1063, 0.8168], ["O", 0.658, 0.8707, 0.6637], ["O", 0.5879, 0.4297, 0.7354], ["O", 0.4907, 0.9969, 0.9643], ["O", 0.8148, 0.3954, 0.7867]]}, "structure_after_r2scan": {"lattice_angstrom": [[9.228, 5.328, 0.0], [-9.228, 5.328, 0.0], [0.0, 0.0, 43.68]], "sites_fractional": [["Si", 0.0032, 0.5081, 0.6289], ["Si", 0.1702, 0.8351, 0.6281], ["Si", 0.0008, 0.0034, 0.629], ["Si", 0.167, 0.3354, 0.6261], ["Si", 0.3339, 0.6661, 0.6274], ["Si", 0.3363, 0.1665, 0.6276], ["Si", 0.4985, 0.4995, 0.6263], ["Si", 0.664, 0.8396, 0.6267], ["Si", 0.5018, 0.0039, 0.6264], ["Si", 0.6665, 0.3366, 0.6273], ["Si", 0.8365, 0.6721, 0.6309], ["Si", 0.8301, 0.1655, 0.6264], ["C", 0.169, 0.6688, 0.6132], ["C", 0.3345, 0.0014, 0.6129], ["C", 0.1686, 0.1681, 0.6141], ["C", 0.3332, 0.5013, 0.6122], ["C", 0.4973, 0.8345, 0.6128], ["C", 0.5002, 0.3335, 0.6126], ["C", 0.6676, 0.6708, 0.6147], ["C", 0.8345, 0.0016, 0.6129], ["C", 0.6669, 0.1698, 0.6123], ["C", 0.8348, 0.5046, 0.6144], ["C", 0.0025, 0.837, 0.6146], ["C", 0.9986, 0.3359, 0.6137], ["Si", 0.1668, 0.6667, 0.57], ["Si", 0.3333, 0.0001, 0.5697], ["Si", 0.167, 0.1664, 0.5701], ["Si", 0.3332, 0.5003, 0.5694], ["Si", 0.4989, 0.833, 0.5696], ["Si", 0.4999, 0.3328, 0.5696], ["Si", 0.6675, 0.6676, 0.5705], ["Si", 0.8339, 0.0001, 0.5697], ["Si", 0.6666, 0.1674, 0.5695], ["Si", 0.8339, 0.5013, 0.5705], ["Si", 0.0002, 0.8338, 0.5707], ["Si", 0.9993, 0.334, 0.57], ["C", 0.1667, 0.5, 0.5555], ["C", 0.3333, 0.8333, 0.5555], ["C", 0.1667, 1.0, 0.5555], ["C", 0.3333, 0.3333, 0.5555], ["C", 0.5, 0.6667, 0.5555], ["C", 0.5, 0.1667, 0.5555], ["C", 0.6667, 0.5, 0.5555], ["C", 0.8333, 0.8333, 0.5555], ["C", 0.6667, 1.0, 0.5555], ["C", 0.8333, 0.3333, 0.5555], ["C", 0.0, 0.6667, 0.5555], ["C", 0.0, 0.1667, 0.5555], ["Si", 0.1667, 0.5, 0.5121], ["Si", 0.3333, 0.8333, 0.5121], ["Si", 0.1667, 1.0, 0.5121], ["Si", 0.3333, 0.3333, 0.5121], ["Si", 0.5, 0.6667, 0.5121], ["Si", 0.5, 0.1667, 0.5121], ["Si", 0.6667, 0.5, 0.5121], ["Si", 0.8333, 0.8333, 0.5121], ["Si", 0.6667, 1.0, 0.5121], ["Si", 0.8333, 0.3333, 0.5121], ["Si", 0.0, 0.6667, 0.5121], ["Si", 0.0, 0.1667, 0.5121], ["C", 0.1667, 0.6667, 0.4977], ["C", 0.3333, 0.0, 0.4977], ["C", 0.1667, 0.1667, 0.4977], ["C", 0.3333, 0.5, 0.4977], ["C", 0.5, 0.8333, 0.4977], ["C", 0.5, 0.3333, 0.4977], ["C", 0.6667, 0.6667, 0.4977], ["C", 0.8333, 0.0, 0.4977], ["C", 0.6667, 0.1667, 0.4977], ["C", 0.8333, 0.5, 0.4977], ["C", 0.0, 0.8333, 0.4977], ["C", 0.0, 0.3333, 0.4977], ["Si", 0.1667, 0.6667, 0.4544], ["Si", 0.3333, 0.0, 0.4544], ["Si", 0.1667, 0.1667, 0.4544], ["Si", 0.3333, 0.5, 0.4544], ["Si", 0.5, 0.8333, 0.4544], ["Si", 0.5, 0.3333, 0.4544], ["Si", 0.6667, 0.6667, 0.4544], ["Si", 0.8333, 0.0, 0.4544], ["Si", 0.6667, 0.1667, 0.4544], ["Si", 0.8333, 0.5, 0.4544], ["Si", 0.0, 0.8333, 0.4544], ["Si", 0.0, 0.3333, 0.4544], ["C", 1.0, 0.5, 0.4402], ["C", 0.1667, 0.8333, 0.4402], ["C", 0.0, 0.0, 0.4402], ["C", 0.1667, 0.3333, 0.4402], ["C", 0.3333, 0.6667, 0.4402], ["C", 0.3333, 0.1667, 0.4402], ["C", 0.5, 0.5, 0.4402], ["C", 0.6667, 0.8333, 0.4402], ["C", 0.5, 1.0, 0.4402], ["C", 0.6667, 0.3333, 0.4402], ["C", 0.8333, 0.6667, 0.4402], ["C", 0.8333, 0.1667, 0.4402], ["Si", 1.0, 0.5, 0.3968], ["Si", 0.1667, 0.8333, 0.3968], ["Si", 0.0, 0.0, 0.3968], ["Si", 0.1667, 0.3333, 0.3968], ["Si", 0.3333, 0.6667, 0.3968], ["Si", 0.3333, 0.1667, 0.3968], ["Si", 0.5, 0.5, 0.3968], ["Si", 0.6667, 0.8333, 0.3968], ["Si", 0.5, 1.0, 0.3968], ["Si", 0.6667, 0.3333, 0.3968], ["Si", 0.8333, 0.6667, 0.3968], ["Si", 0.8333, 0.1667, 0.3968], ["C", 0.1667, 0.6667, 0.3824], ["C", 0.3333, 0.0, 0.3824], ["C", 0.1667, 0.1667, 0.3824], ["C", 0.3333, 0.5, 0.3824], ["C", 0.5, 0.8333, 0.3824], ["C", 0.5, 0.3333, 0.3824], ["C", 0.6667, 0.6667, 0.3824], ["C", 0.8333, 0.0, 0.3824], ["C", 0.6667, 0.1667, 0.3824], ["C", 0.8333, 0.5, 0.3824], ["C", 0.0, 0.8333, 0.3824], ["C", 0.0, 0.3333, 0.3824], ["H", 0.1667, 0.6667, 0.3579], ["H", 0.3333, 0.0, 0.3579], ["H", 0.1667, 0.1667, 0.3579], ["H", 0.3333, 0.5, 0.3579], ["H", 0.5, 0.8333, 0.3579], ["H", 0.5, 0.3333, 0.3579], ["H", 0.6667, 0.6667, 0.3579], ["H", 0.8333, 0.0, 0.3579], ["H", 0.6667, 0.1667, 0.3579], ["H", 0.8333, 0.5, 0.3579], ["H", 0.0, 0.8333, 0.3579], ["H", 0.0, 0.3333, 0.3579], ["Si", 0.9984, 0.5007, 0.0008], ["Si", 0.1669, 0.8315, 0.0008], ["Si", 0.9937, 0.9974, 0.0003], ["Si", 0.1679, 0.3298, 0.999], ["Si", 0.333, 0.6627, 0.0], ["Si", 0.3267, 0.1592, 0.9983], ["Si", 0.5062, 0.4967, 0.9966], ["Si", 0.6651, 0.8312, 0.9997], ["Si", 0.4983, 0.9972, 0.0019], ["Si", 0.6679, 0.3271, 0.9993], ["Si", 0.8332, 0.6658, 0.9996], ["Si", 0.8317, 0.1629, 0.0005], ["C", 0.1665, 0.6649, 0.0146], ["C", 0.3312, 0.9972, 0.0147], ["C", 0.1629, 0.1628, 0.0144], ["C", 0.3369, 0.4976, 0.0128], ["C", 0.498, 0.8297, 0.0145], ["C", 0.4995, 0.3275, 0.0127], ["C", 0.6662, 0.6646, 0.0136], ["C", 0.8305, 0.9975, 0.0151], ["C", 0.6661, 0.1637, 0.0147], ["C", 0.8311, 0.4968, 0.0143], ["C", 0.0004, 0.8327, 0.0137], ["C", 0.0005, 0.3331, 0.0133], ["Si", 0.1668, 0.6665, 0.0578], ["Si", 0.3325, 0.9998, 0.0577], ["Si", 0.1659, 0.1661, 0.0573], ["Si", 0.3348, 0.4997, 0.0568], ["Si", 0.4995, 0.8321, 0.0576], ["Si", 0.4999, 0.3322, 0.0566], ["Si", 0.6659, 0.6657, 0.057], ["Si", 0.8329, 0.9996, 0.0578], ["Si", 0.6665, 0.1665, 0.0579], ["Si", 0.8324, 0.4991, 0.0575], ["Si", 0.0001, 0.8335, 0.0574], ["Si", 0.0003, 0.3332, 0.0572], ["C", 0.1667, 0.5, 0.0719], ["C", 0.3333, 0.8333, 0.0719], ["C", 0.1667, 1.0, 0.0719], ["C", 0.3333, 0.3333, 0.0719], ["C", 0.5, 0.6667, 0.0719], ["C", 0.5, 0.1667, 0.0719], ["C", 0.6667, 0.5, 0.0719], ["C", 0.8333, 0.8333, 0.0719], ["C", 0.6667, 1.0, 0.0719], ["C", 0.8333, 0.3333, 0.0719], ["C", 0.0, 0.6667, 0.0719], ["C", 0.0, 0.1667, 0.0719], ["Si", 0.1667, 0.5, 0.1153], ["Si", 0.3333, 0.8333, 0.1153], ["Si", 0.1667, 1.0, 0.1153], ["Si", 0.3333, 0.3333, 0.1153], ["Si", 0.5, 0.6667, 0.1153], ["Si", 0.5, 0.1667, 0.1153], ["Si", 0.6667, 0.5, 0.1153], ["Si", 0.8333, 0.8333, 0.1153], ["Si", 0.6667, 1.0, 0.1153], ["Si", 0.8333, 0.3333, 0.1153], ["Si", 0.0, 0.6667, 0.1153], ["Si", 0.0, 0.1667, 0.1153], ["C", 0.1667, 0.6667, 0.1297], ["C", 0.3333, 0.0, 0.1297], ["C", 0.1667, 0.1667, 0.1297], ["C", 0.3333, 0.5, 0.1297], ["C", 0.5, 0.8333, 0.1297], ["C", 0.5, 0.3333, 0.1297], ["C", 0.6667, 0.6667, 0.1297], ["C", 0.8333, 0.0, 0.1297], ["C", 0.6667, 0.1667, 0.1297], ["C", 0.8333, 0.5, 0.1297], ["C", 0.0, 0.8333, 0.1297], ["C", 0.0, 0.3333, 0.1297], ["Si", 0.1667, 0.6667, 0.1729], ["Si", 0.3333, 0.0, 0.1729], ["Si", 0.1667, 0.1667, 0.1729], ["Si", 0.3333, 0.5, 0.1729], ["Si", 0.5, 0.8333, 0.1729], ["Si", 0.5, 0.3333, 0.1729], ["Si", 0.6667, 0.6667, 0.1729], ["Si", 0.8333, 0.0, 0.1729], ["Si", 0.6667, 0.1667, 0.1729], ["Si", 0.8333, 0.5, 0.1729], ["Si", 0.0, 0.8333, 0.1729], ["Si", 0.0, 0.3333, 0.1729], ["C", 1.0, 0.5, 0.1872], ["C", 0.1667, 0.8333, 0.1872], ["C", 0.0, 0.0, 0.1872], ["C", 0.1667, 0.3333, 0.1872], ["C", 0.3333, 0.6667, 0.1872], ["C", 0.3333, 0.1667, 0.1872], ["C", 0.5, 0.5, 0.1872], ["C", 0.6667, 0.8333, 0.1872], ["C", 0.5, 1.0, 0.1872], ["C", 0.6667, 0.3333, 0.1872], ["C", 0.8333, 0.6667, 0.1872], ["C", 0.8333, 0.1667, 0.1872], ["Si", 1.0, 0.5, 0.2306], ["Si", 0.1667, 0.8333, 0.2306], ["Si", 0.0, 0.0, 0.2306], ["Si", 0.1667, 0.3333, 0.2306], ["Si", 0.3333, 0.6667, 0.2306], ["Si", 0.3333, 0.1667, 0.2306], ["Si", 0.5, 0.5, 0.2306], ["Si", 0.6667, 0.8333, 0.2306], ["Si", 0.5, 1.0, 0.2306], ["Si", 0.6667, 0.3333, 0.2306], ["Si", 0.8333, 0.6667, 0.2306], ["Si", 0.8333, 0.1667, 0.2306], ["C", 0.1667, 0.6667, 0.245], ["C", 0.3333, 0.0, 0.245], ["C", 0.1667, 0.1667, 0.245], ["C", 0.3333, 0.5, 0.245], ["C", 0.5, 0.8333, 0.245], ["C", 0.5, 0.3333, 0.245], ["C", 0.6667, 0.6667, 0.245], ["C", 0.8333, 0.0, 0.245], ["C", 0.6667, 0.1667, 0.245], ["C", 0.8333, 0.5, 0.245], ["C", 0.0, 0.8333, 0.245], ["C", 0.0, 0.3333, 0.245], ["H", 0.1667, 0.6667, 0.2695], ["H", 0.3333, 0.0, 0.2695], ["H", 0.1667, 0.1667, 0.2695], ["H", 0.3333, 0.5, 0.2695], ["H", 0.5, 0.8333, 0.2695], ["H", 0.5, 0.3333, 0.2695], ["H", 0.6667, 0.6667, 0.2695], ["H", 0.8333, 0.0, 0.2695], ["H", 0.6667, 0.1667, 0.2695], ["H", 0.8333, 0.5, 0.2695], ["H", 0.0, 0.8333, 0.2695], ["H", 0.0, 0.3333, 0.2695], ["O", 0.2686, 0.5576, 0.844], ["Hf", 0.0727, 0.1758, 0.7006], ["Hf", 0.5682, 0.0226, 0.8797], ["Hf", 0.2829, 0.3704, 0.8678], ["Hf", 0.7632, 0.8004, 0.695], ["O", 0.5099, 0.0102, 0.6643], ["O", 0.4634, 0.7814, 0.8865], ["O", 0.0236, 0.6863, 0.8157], ["O", 0.6682, 0.0239, 0.9189], ["O", 0.2317, 0.0604, 0.7795], ["O", 0.1625, 0.341, 0.6638], ["Hf", 0.218, 0.6735, 0.8133], ["O", 0.2701, 0.2532, 0.9063], ["O", 0.0678, 0.2274, 0.8558], ["Hf", 0.3523, 0.2682, 0.76], ["Al", 0.0166, 0.8419, 0.8265], ["Al", 0.9151, 0.2015, 0.8781], ["N", 0.5681, 0.6688, 0.7133], ["O", 0.6029, 0.707, 0.8353], ["Hf", 0.7689, 0.2178, 0.8186], ["O", 0.6871, 0.1735, 0.7152], ["O", 0.665, 0.8373, 0.9629], ["O", 0.1569, 0.8764, 0.7188], ["O", 0.803, 0.5173, 0.9082], ["N", 0.2805, 0.2999, 0.7172], ["Al", 0.423, 0.7025, 0.7026], ["O", 0.8352, 0.4617, 0.7223], ["O", 0.3212, 0.6645, 0.9617], ["O", 0.7224, 0.7952, 0.9024], ["O", 0.6689, 0.4154, 0.8455], ["N", 0.3355, 0.2851, 0.8291], ["Hf", 0.0554, 0.8904, 0.7572], ["O", 0.4868, 0.4817, 0.663], ["Hf", 0.2355, 0.4765, 0.7621], ["O", 0.8707, 0.8165, 0.8491], ["N", 0.7375, 0.6141, 0.7942], ["O", 0.6884, 0.3284, 0.9599], ["O", 0.9059, 0.156, 0.8026], ["O", 0.186, 0.8364, 0.6653], ["O", 0.6505, 0.2292, 0.899], ["Al", 0.7722, 0.946, 0.9335], ["O", 0.4955, 0.5125, 0.8727], ["Hf", 0.347, 0.9794, 0.6966], ["Al", 0.897, 0.8792, 0.8863], ["Al", 0.3467, 0.3319, 0.9441], ["N", 0.465, 0.8848, 0.7174], ["N", 0.4302, 0.4809, 0.7768], ["O", 0.823, 0.158, 0.9633], ["Hf", 0.8421, 0.0256, 0.7641], ["O", 0.8594, 0.7592, 0.73], ["N", 0.8391, 0.6576, 0.9608], ["Hf", 0.9771, 0.6712, 0.7033], ["Hf", 0.3501, 0.8421, 0.938], ["O", 0.3275, 0.6465, 0.6656], ["O", 0.5114, 0.2468, 0.7848], ["Al", 0.7564, 0.7902, 0.8108], ["N", 0.8472, 0.6867, 0.6703], ["N", 0.9514, 0.9284, 0.7957], ["O", 0.0189, 0.0441, 0.7374], ["O", 0.9273, 0.3027, 0.913], ["Al", 0.2041, 0.9017, 0.8761], ["Hf", 0.4983, 0.8844, 0.7659], ["Al", 0.6495, 0.0109, 0.6922], ["Hf", 0.1065, 0.1499, 0.8155], ["N", 0.1803, 0.3322, 0.9595], ["N", 0.0541, 0.87, 0.904], ["O", 0.5547, 0.1095, 0.8379], ["O", 0.3544, 0.6833, 0.7779], ["O", 0.1613, 0.2654, 0.7764], ["N", 0.0141, 0.5192, 0.6693], ["O", 0.0995, 0.4919, 0.7901], ["Hf", 0.9886, 0.6793, 0.9312], ["O", 0.6671, 0.0974, 0.7738], ["O", 0.433, 0.1543, 0.725], ["O", 0.3482, 0.1587, 0.6659], ["N", 0.5187, 0.4782, 0.9569], ["O", 0.9712, 0.9907, 0.9622], ["O", 0.666, 0.3366, 0.6652], ["Hf", 0.5503, 0.4831, 0.8249], ["O", 0.8732, 0.3409, 0.8561], ["O", 0.2525, 0.5717, 0.7194], ["O", 0.7822, 0.9921, 0.7159], ["O", 0.9973, 0.017, 0.6669], ["Al", 0.7535, 0.3889, 0.8766], ["N", 0.6667, 0.8356, 0.7755], ["Hf", 0.8358, 0.3347, 0.6891], ["O", 0.2254, 0.7656, 0.8572], ["Al", 0.7422, 0.2118, 0.934], ["O", 0.0096, 0.6804, 0.7573], ["O", 0.1729, 0.8262, 0.9615], ["O", 0.363, 0.9669, 0.8998], ["Al", 0.1568, 0.4828, 0.6857], ["O", 0.0049, 0.5159, 0.9623], ["Al", 0.5766, 0.7036, 0.8759], ["Hf", 0.4641, 0.3422, 0.6945], ["O", 0.8104, 0.1555, 0.6642], ["O", 0.9346, 0.0504, 0.9049], ["Al", 0.2709, 0.6513, 0.8787], ["O", 0.1687, 0.6667, 0.9131], ["N", 0.2995, 0.1479, 0.9595], ["O", 0.3609, 0.9035, 0.7977], ["O", 0.7563, 0.067, 0.8583], ["Al", 0.8895, 0.5751, 0.7877], ["Hf", 0.6613, 0.2824, 0.7504], ["Hf", 0.1279, 0.0664, 0.9307], ["O", 0.2446, 0.4923, 0.8997], ["Al", 0.6887, 0.4926, 0.9434], ["O", 0.0133, 0.3222, 0.7107], ["Hf", 0.6177, 0.6174, 0.7555], ["Hf", 0.1149, 0.4473, 0.9351], ["N", 0.1813, 0.9926, 0.842], ["Hf", 0.3745, 0.091, 0.8162], ["O", 0.656, 0.8636, 0.6641], ["O", 0.5789, 0.4157, 0.7353], ["O", 0.487, 0.9934, 0.9645], ["O", 0.8053, 0.3806, 0.7867]]}, "definitions": "The barrier for holes is the channel's valence edge less the insulator's, and that for electrons is the insulator's conduction edge less the channel's. By our own rule, the glass's valence edge passes over one filled level for every 20 anions, which in oxides usually puts it 0.2 to 0.7 eV under the highest, and with nitrogen can put it further. Its conduction edge passes over up to as many empty levels that are spread over fewer than ten atoms.", "run_times": ["r²SCAN and HSE06 on the channel's crystal (8 atoms): 8 s on 16 vCPUs (Intel Xeon).", "melt, quench and vibrations of the glass with PET-MAD, 6 runs (111 atoms): 2,793 to 2,860 s each on 4 vCPUs (AMD EPYC).", "r²SCAN relaxation of the glass in the DFT code, 6 runs (111 atoms): 184 to 657 s each on 16 vCPUs (Intel Xeon).", "levels of the glass in the DFT code, once with HSE06 and twice with dielectric-dependent PBE0, 6 runs (111 atoms): 548 to 743 s each on 16 vCPUs (Intel Xeon).", "melt and quench of the insulator on the channel with PET-MAD, 10 runs (284 atoms): 650 to 2,319 s each on 16 vCPUs (AMD EPYC, Intel Xeon).", "r²SCAN relaxation of the stack in the DFT code, 10 runs (380 atoms): 240 to 732 s each on 16 vCPUs (Intel Xeon)."]}